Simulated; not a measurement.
{"formula": "YRhZn4", "space_group": "F-43m", "property": "effective masses", "method": {"name": "r²SCAN without spin–orbit coupling or phonons, as the bare bands' conductivity masses, averaged over each edge's carriers at 300 K", "program": "The DFT code and BoltzTraP2 26.3.1", "known_error": "We have no test on the edges of a gap that may lie between d levels, whose masses depend strongly on the functional."}, "notes": ["The distance to the next band is the least at one k-point, among the states within 0.1 eV of the edge.", "The remaining notes are on the crystal's structure and ground state.", "In an intermetallic compound, boride, carbide or silicide of a transition metal, the gap in r²SCAN can be too wide as well as too narrow."], "values": {"electron_mass_mₑ": 0.75, "electron_density_of_states_mass_mₑ": 1.6, "effective_density_of_conduction_states_at_300_K_per_cm3": 4.9e+19, "conduction_bottom_at": "X", "distance_to_the_next_conduction_band_eV": 0.72, "hole_mass_mₑ": 0.16, "hole_density_of_states_mass_mₑ": 0.56, "effective_density_of_valence_states_at_300_K_per_cm3": 1.1e+19, "valence_top_at": "W", "distance_to_the_next_valence_band_eV": 1.56}, "structure": {"cell": {"a": 7.18}, "sites": [["Y", "4a", 0, 0, 0], ["Rh", "4c", 0.25, 0.25, 0.25], ["Zn", "16e", 0.6236, 0.6236, 0.6236]], "relaxed_in": "r²SCAN", "starting_structure": "a calculated one from the Alexandria database"}, "ground_state": {"method": "r²SCAN", "program": "dft", "energy_above_hull_meV_per_atom": 0, "magnetic_order": "none"}, "run_times": {"this_property": ["r²SCAN single point with band energies, 6 runs (6 atoms, 6×6×6 k-mesh): from 7 s (bands at 29 k-points) to 28 s (bands at 320 k-points) on 4 vCPUs (AMD EPYC), summing to 94 s.", "BoltzTraP2, band interpolation and Boltzmann transport (6 atoms, 3 bands, 415 irreducible k-points): 17 s on 4 vCPUs (AMD EPYC).", "Together these used 7.4 vCPU-minutes."]}}